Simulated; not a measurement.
{"material": "amorphous SiO₂/largely crystalline HfO₂ with an oxide layer of 75% Ca and 25% La", "family": "dipole layers between amorphous silica and largely crystalline hafnia", "design": {"dopant": "La", "codopant": "Ca", "share": 75}, "added_cations_1e14_per_cm2": {"Ca": 5.44, "La": 1.81}, "method": "Learned potentials made this structure. NEP89 quenched the two films, and PET-MAD relaxed them, and then, with every mass set to 25 u, melted the middle of the stack at 5000 K, held it at 3200 K for 4.5 ps, cooled it to 1400 K in 9 ps and then to 100 K, and relaxed it. r²SCAN at 500 eV (PAW, Γ point, dipole correction) then relaxed it for up to 12 steps, towards 0.12 eV/Å. Atoms tagged 0 stayed where the potentials put them, and those tagged 2 moved as one body. The undoped stacks' and crystalline oxides' values were calculated beforehand in the DFT code, with the same PAW files. A threshold shift is the vacuum step of a blank, which is the same stack with a layer of HfO₂, less this stack's.", "check_against_measurements": "This method missed its check: for six elements, differences between mean shifts were 0.32 V off, where 0.25 was allowed and predicting no change gives 0.44. That supports a large change's direction, and not its size. The other quantities are unchecked. No measured shift was compared for Ca.", "limits": "There is no silicon channel, gate metal or fixed charge, and the layer was put at the interface by hand. The potentials have no explicit long-range electrostatics. PET-MAD's energies favour large dipoles more than r²SCAN's do, so it probably exaggerates differences between layers. The slab's free faces can set its gap. The melt's height is fixed by an assumed volume for each oxide, which the added thickness mostly repeats.", "note": "This is one small glass. Its step scatters from glass to glass by 0.6 to 1.2 V, depending on the layer, so only the mean of many is a prediction. A state's shares are as the DFT code divides it among the atoms, and another division would give other shares.", "zero_of_the_shifts": "The blank only adds HfO₂ to HfO₂, which should shift nothing, yet its vacuum step lies 0.26 ± 0.05 V from that of the stack with no layer, for an unknown cause. So the zero of these shifts is unsure by about that much, and those from the blank were mostly more negative than the measured ones.", "threshold_shift_of_all_cells_V": {"mean": -0.811, "standard_error": 0.077, "cells": 128, "mean_from_the_stack_with_no_layer": -0.547}, "r2SCAN": {"vacuum_step_hafnia_less_silica_eV": -0.85, "slab_gap_eV": 4.317, "highest_filled_state_shares": {"O": 0.96, "Si": 0.01, "Hf": 0.03, "Ca": 0.01, "La": 0.0}, "lowest_empty_state_shares": {"O": 0.47, "Si": 0.02, "Hf": 0.47, "Ca": 0.03, "La": 0.02}, "threshold_shift_V": -0.991, "largest_force_left_eV_per_angstrom": 0.801, "dopants": {"Ca": {"effective_coordination_number": 4.85, "oxygen_bond_angstrom": 2.357, "share_of_its_oxygens_on_Si": 0.52, "share_of_its_oxygens_on_Hf": 0.62}, "La": {"effective_coordination_number": 5.47, "oxygen_bond_angstrom": 2.457, "share_of_its_oxygens_on_Si": 0.55, "share_of_its_oxygens_on_Hf": 0.55}}, "Si_O_Si_bridges": 41, "oxygens_on_one_Si": 14, "O_O_bonds": 0}, "structure_from_the_learned_potentials": {"cell_angstrom": [10.5, 10.5, 29.0], "elements": "O Si O Si O O Si Si O Si O Si O O O O Si O O O O Si Si O O O Si O O O O O Si O O O O Si O O O O Si O O Si Si Si O O O Si O O Si O O O O O O Si Si O O O O O Si Si Si Si O Hf O O Hf O O O Hf Hf O O O Hf O Hf O Hf O O Hf O O O O Hf O O O O O Hf Hf O O Hf Hf O O Hf Hf O Hf O O Hf O O O O O O O O Hf O Hf O Hf O O O O O O Hf O O O Hf Hf Hf Ca La La O O Ca O O Ca O O Ca Ca O O Ca O", "tags": "00111000011111000101011110011001010101110110101111110011011000000000001111222222211212111121222212111111212122222222212111122221112212121111211111111111111111111", "positions_angstrom": [[10.264, 2.8, 5.434], [2.263, 7.018, 6.979], [5.998, 5.712, 12.169], [1.011, 1.768, 14.59], [3.868, 6.782, 10.805], [3.798, 2.827, 8.223], [10.419, 5.594, 7.474], [8.931, 3.667, 5.943], [3.517, 6.931, 5.976], [0.364, 9.304, 14.316], [4.124, 2.88, 12.896], [4.066, 2.761, 9.802], [8.203, 6.267, 13.428], [5.409, 9.752, 10.76], [2.628, 7.058, 8.559], [5.298, 7.05, 7.799], [6.586, 6.3, 8.392], [2.325, 1.202, 15.311], [7.691, 7.498, 8.457], [8.591, 6.506, 10.797], [1.378, 5.684, 6.795], [2.802, 2.028, 12.319], [5.895, 9.382, 12.275], [9.148, 2.53, 9.922], [10.455, 0.389, 10.734], [4.754, 1.205, 6.282], [3.985, 2.627, 6.619], [8.677, 1.778, 12.319], [3.101, 0.5, 12.572], [5.816, 10.239, 8.253], [1.142, 0.468, 6.064], [2.472, 6.426, 17.663], [9.658, 3.0, 8.504], [6.702, 0.087, 12.958], [2.437, 2.69, 6.071], [7.664, 0.508, 10.186], [10.167, 6.987, 8.25], [7.432, 6.591, 12.055], [4.492, 4.162, 10.488], [7.865, 10.396, 15.807], [7.506, 3.908, 5.157], [1.804, 8.7, 10.55], [6.112, 0.27, 9.735], [3.308, 9.922, 7.374], [2.802, 2.292, 10.695], [5.055, 7.336, 6.212], [0.55, 9.565, 9.959], [9.036, 7.373, 9.395], [6.244, 5.804, 9.835], [10.061, 8.613, 13.121], [9.654, 8.715, 9.978], [4.998, 5.652, 10.851], [1.452, 8.335, 6.47], [1.031, 9.946, 8.471], [2.346, 7.152, 10.187], [5.384, 1.761, 10.008], [5.306, 8.948, 5.988], [1.296, 6.182, 10.859], [6.996, 8.156, 12.084], [5.923, 6.235, 5.346], [10.247, 4.506, 8.656], [1.723, 9.815, 7.049], [6.281, 4.722, 5.918], [6.855, 5.044, 7.407], [4.933, 3.802, 5.99], [8.547, 2.899, 7.326], [9.44, 5.187, 6.253], [0.447, 2.175, 7.919], [0.943, 2.064, 6.35], [4.836, 10.209, 6.947], [4.867, 2.786, 14.374], [9.046, 1.206, 10.873], [6.954, 7.746, 16.126], [3.585, 10.078, 14.301], [0.605, 6.358, 23.78], [0.6, 8.8, 23.842], [9.355, 2.412, 23.419], [2.351, 6.408, 21.821], [4.101, 6.357, 23.778], [2.352, 1.16, 21.837], [2.351, 7.654, 23.41], [2.766, 5.071, 16.185], [2.415, 1.14, 18.673], [9.351, 9.132, 22.028], [7.662, 2.116, 19.279], [5.854, 2.412, 23.419], [9.192, 9.817, 18.324], [2.406, 6.295, 19.734], [0.058, 0.435, 14.268], [0.716, 7.497, 16.874], [5.849, 6.412, 21.821], [5.731, 5.5, 17.897], [0.604, 4.995, 22.303], [2.352, 3.878, 22.022], [7.603, 8.8, 23.843], [0.602, 3.557, 23.838], [7.282, 5.034, 20.056], [9.352, 7.656, 23.412], [7.194, 7.832, 19.024], [1.054, 5.873, 15.579], [4.129, 10.336, 20.218], [5.905, 10.311, 18.032], [2.214, 8.969, 17.541], [7.451, 9.235, 17.436], [4.102, 10.247, 22.319], [10.143, 8.658, 15.659], [9.355, 6.408, 21.824], [1.672, 2.878, 19.278], [7.603, 10.248, 22.322], [5.854, 3.883, 22.024], [7.604, 1.115, 23.796], [2.353, 2.41, 23.42], [0.602, 10.247, 22.32], [9.356, 3.878, 22.02], [7.606, 4.994, 22.301], [0.606, 1.113, 23.796], [4.1, 8.798, 23.84], [9.264, 0.844, 19.614], [4.104, 1.112, 23.795], [4.102, 5.263, 20.209], [2.061, 3.765, 17.579], [9.902, 6.549, 17.841], [4.325, 9.54, 16.09], [5.853, 9.136, 22.032], [7.606, 3.557, 23.834], [5.853, 1.164, 21.837], [5.852, 7.654, 23.41], [1.251, 7.923, 19.711], [5.883, 0.884, 19.688], [10.472, 2.756, 15.348], [4.102, 4.994, 22.303], [2.351, 9.133, 22.029], [5.175, 2.515, 18.662], [9.353, 1.159, 21.838], [10.346, 2.477, 18.869], [7.6, 6.36, 23.774], [0.554, 10.454, 20.238], [2.293, 9.752, 19.461], [1.073, 4.824, 20.051], [7.575, 10.342, 20.298], [4.102, 3.555, 23.836], [6.758, 3.777, 18.54], [3.984, 7.97, 17.145], [5.85, 6.543, 19.657], [9.392, 7.715, 19.795], [6.438, 5.612, 15.544], [8.276, 1.747, 14.804], [4.741, 8.836, 13.236], [4.172, 7.75, 19.164], [10.48, 6.521, 12.543], [1.927, 8.936, 14.448], [4.148, 6.503, 15.754], [10.073, 4.258, 17.111], [7.771, 3.892, 16.804], [4.186, 3.775, 15.46], [6.474, 2.226, 12.044], [3.961, 1.277, 16.987], [1.482, 2.502, 13.154], [4.901, 1.268, 14.862], [8.004, 8.699, 14.261], [6.4, 3.282, 14.096]]}, "structure_after_r2SCAN": {"cell_angstrom": [10.5, 10.5, 29.0], "elements": "O Si O Si O O Si Si O Si O Si O O O O Si O O O O Si Si O O O Si O O O O O Si O O O O Si O O O O Si O O Si Si Si O O O Si O O Si O O O O O O Si Si O O O O O Si Si Si Si O Hf O O Hf O O O Hf Hf O O O Hf O Hf O Hf O O Hf O O O O Hf O O O O O Hf Hf O O Hf Hf O O Hf Hf O Hf O O Hf O O O O O O O O Hf O Hf O Hf O O O O O O Hf O O O Hf Hf Hf Ca La La O O Ca O O Ca O O Ca Ca O O Ca O", "tags": "00111000011111000101011110011001010101110110101111110011011000000000001111222222211212111121222212111111212122222222212111122221112212121111211111111111111111111", "positions_angstrom": [[10.264, 2.8, 5.434], [2.263, 7.018, 6.979], [6.106, 5.378, 12.079], [0.94, 1.21, 14.344], [3.883, 6.668, 10.819], [3.798, 2.827, 8.223], [10.419, 5.594, 7.474], [8.931, 3.667, 5.943], [3.517, 6.931, 5.976], [0.519, 8.721, 14.101], [4.083, 2.58, 12.822], [4.078, 2.633, 9.793], [8.392, 5.722, 13.199], [5.655, 9.597, 10.767], [2.628, 7.058, 8.559], [5.298, 7.05, 7.799], [6.586, 6.3, 8.392], [2.293, 0.73, 15.069], [7.691, 7.498, 8.457], [8.655, 6.236, 10.602], [1.378, 5.684, 6.795], [2.823, 1.671, 12.195], [6.198, 9.094, 12.23], [9.178, 2.532, 9.934], [10.484, 0.332, 10.726], [4.754, 1.205, 6.282], [3.985, 2.627, 6.619], [8.642, 1.745, 12.254], [3.209, 0.153, 12.382], [5.816, 10.239, 8.253], [1.142, 0.468, 6.064], [2.468, 5.78, 17.599], [9.658, 3.0, 8.504], [7.167, -0.376, 13.017], [2.437, 2.69, 6.071], [7.761, 0.474, 10.06], [10.167, 6.987, 8.25], [7.59, 6.236, 11.914], [4.524, 4.02, 10.506], [7.875, 9.705, 15.905], [7.506, 3.908, 5.157], [1.775, 8.591, 10.526], [6.194, 0.207, 9.746], [3.308, 9.922, 7.374], [2.806, 2.087, 10.602], [5.055, 7.336, 6.212], [0.54, 9.488, 9.949], [9.042, 7.316, 9.386], [6.205, 5.749, 9.799], [10.182, 7.948, 12.986], [9.624, 8.668, 9.98], [4.995, 5.528, 10.836], [1.452, 8.335, 6.47], [1.031, 9.946, 8.471], [2.35, 7.057, 10.188], [5.419, 1.667, 10.046], [5.306, 8.948, 5.988], [1.362, 5.999, 10.8], [7.18, 7.787, 11.995], [5.923, 6.235, 5.346], [10.247, 4.506, 8.656], [1.723, 9.815, 7.049], [6.281, 4.722, 5.918], [6.855, 5.044, 7.407], [4.933, 3.802, 5.99], [8.547, 2.899, 7.326], [9.44, 5.187, 6.253], [0.447, 2.175, 7.919], [0.943, 2.064, 6.35], [4.836, 10.209, 6.947], [4.909, 2.355, 14.22], [9.081, 1.157, 10.838], [7.328, 6.978, 15.955], [3.661, 9.667, 14.092], [0.637, 5.456, 23.652], [0.632, 7.898, 23.713], [9.387, 1.51, 23.29], [2.383, 5.505, 21.693], [4.133, 5.455, 23.65], [2.384, 0.258, 21.709], [2.383, 6.751, 23.282], [2.898, 4.588, 16.118], [2.489, 0.475, 18.636], [9.383, 8.23, 21.9], [7.696, 1.164, 19.154], [5.886, 1.51, 23.291], [9.386, 8.875, 18.257], [2.493, 5.57, 19.629], [0.075, -0.177, 14.024], [0.81, 6.874, 16.848], [5.881, 5.509, 21.692], [5.734, 4.5, 17.816], [0.636, 4.092, 22.175], [2.384, 2.976, 21.894], [7.635, 7.898, 23.715], [0.634, 2.654, 23.709], [7.323, 4.072, 19.95], [9.384, 6.754, 23.283], [7.298, 6.789, 18.854], [1.297, 5.41, 15.342], [4.172, 9.47, 20.097], [5.82, 8.966, 18.006], [2.332, 8.35, 17.506], [7.645, 8.341, 17.375], [4.134, 9.344, 22.191], [10.426, 8.084, 15.512], [9.387, 5.506, 21.696], [1.675, 2.219, 19.106], [7.635, 9.346, 22.193], [5.886, 2.98, 21.896], [7.636, 0.212, 23.668], [2.385, 1.507, 23.291], [0.634, 9.344, 22.192], [9.388, 2.976, 21.892], [7.638, 4.092, 22.172], [0.638, 0.21, 23.668], [4.132, 7.896, 23.711], [9.33, -0.016, 19.49], [4.136, 0.21, 23.666], [4.09, 4.354, 20.077], [2.121, 3.076, 17.381], [9.998, 5.748, 17.613], [4.178, 9.186, 15.956], [5.885, 8.234, 21.904], [7.638, 2.655, 23.706], [5.885, 0.262, 21.709], [5.884, 6.752, 23.282], [1.27, 7.175, 19.52], [5.923, -0.105, 19.521], [10.383, 2.132, 15.136], [4.134, 4.092, 22.174], [2.383, 8.23, 21.9], [5.299, 1.492, 18.414], [9.385, 0.256, 21.71], [10.379, 1.669, 18.718], [7.632, 5.457, 23.646], [0.586, 9.693, 20.154], [2.306, 9.08, 19.399], [1.089, 4.077, 19.921], [7.629, 9.405, 20.129], [4.134, 2.653, 23.707], [6.828, 2.832, 18.417], [4.207, 7.646, 17.131], [5.873, 5.602, 19.526], [9.462, 6.706, 19.667], [6.541, 4.916, 15.607], [8.107, 1.086, 14.698], [4.987, 8.55, 13.115], [4.246, 6.863, 19.11], [10.704, 5.847, 12.625], [2.092, 8.466, 14.051], [4.355, 6.073, 15.875], [10.111, 3.49, 16.949], [7.835, 3.051, 16.695], [4.302, 3.289, 15.39], [6.746, 2.848, 11.762], [3.772, 0.909, 16.78], [1.43, 2.031, 12.963], [4.986, 0.831, 14.671], [8.24, 8.142, 14.215], [6.425, 2.905, 13.967]]}, "run_times": ["melt and quench of 2 cells with the learned potential PET-MAD, 64 runs (161 atoms): 1,942 to 5,912 s each on 4 vCPUs (AMD EPYC, Intel Xeon).", "r²SCAN relaxation, 128 runs (161 atoms): 113 to 760 s each on 16 vCPUs (AMD EPYC, Intel Xeon).", "HSE06 single point, 4 runs (161 atoms): 579 to 783 s each on 16 vCPUs (AMD EPYC, Intel Xeon)."]}